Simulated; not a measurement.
{"formula": "Mg2Ni", "space_group": "I4/mmm", "property": "optical response and colour of a metal", "method": {"name": "r²SCAN", "program": "dft", "known_error": "In our tests on 21 metals, its reflectance near 633 nm missed the measured one by 4 percentage points in the median, but by 19 to 28 in copper, TiN and AuAl₂, and in an earlier test by 38 in VN."}, "notes": ["The spectrum is that of independent particles, without local fields or spin–orbit coupling. The free electrons' damping isn't calculated, but taken as 0.1 eV. The transitions between bands are smeared by 0.1 eV, and their lifetimes, which would smooth peaks and dips, are left out.", "A reflectance is a flat surface's at normal incidence, and the colour is that of its mirror reflection in daylight. They and ε are means over polarisations. The film is free-standing and has that mean ε, and the sunlight is AM1.5G. The sphere is far smaller than the wavelength, and a value for a range is a mean over photon energy. The dip is the lowest clear local minimum from 390 to 750 nm, and its place is only rough.", "These are the figures of the magnetic order that is given, and can change much with that order. The plasma energy and colour can be far off if the moments are false.", "The lowest plasmon is taken as the first energy at which ε₁ rises through zero with an ε₂ under 2, or under 5 if that zero is sharp. The strongest peak of energy loss can lie far higher. Over 8 eV ε₁ often grazes zero, so the plasmon can be many eV wide, and another zero could have counted. Its energy hasn't been tested against measurement."], "caution": "The crystal's structure or ground state is in some doubt; see the notes after the results.", "structure": {"cell": {"a": 3.062, "c": 10.544}, "sites": [["Mg", "4e", 0, 0, 0.3591], ["Ni", "2a", 0, 0, 0]], "relaxed_in": "r²SCAN", "starting_structure": "a calculated one from the Open Quantum Materials Database"}, "values": {"unscreened_plasma_energy_of_free_electrons_eV": 6.13, "least_unscreened_plasma_energy_over_polarisations_eV": 6.03, "polarisation_of_plasmon_and_onset": "none, as they are those of the mean ε", "lowest_plasmon_eV": 12.66, "interband_onset_eV": null, "reflectance_percent": {"450 nm": 59, "550 nm": 58, "633 nm": 56, "650 nm": 56}, "permittivity_at_633_nm": {"ε1": -3.6, "ε2": 18}, "dip_in_reflectance": {"wavelength_nm": 480, "reflectance_percent": 53}, "interband_ε2": {"0.5 eV": 52, "0.75 eV": 29, "1 eV": 19, "1.25 eV": 16, "1.5 eV": 15, "2 eV": 17, "3 eV": 16, "5 eV": 3.3}, "plasmonic_quality_−ε1/ε2_at_633_nm": 0.21, "colour_CIELAB": {"L*": 80, "a*": 1, "b*": -2, "C*": 2}, "sunlight_absorbed_by_an_opaque_piece_percent": 34, "daylight_through_a_10_nm_film_percent": 24, "width_of_hyperbolic_range_eV": 0.0, "absorption_of_a_small_sphere_in_water_um2_per_um3": {"400 to 700 nm": 14, "700 to 1350 nm": 6.4}, "mean_interband_ε2_from_800_to_2500_nm": 23}, "ground_state": {"method": "r²SCAN", "program": "dft", "energy_above_hull_meV_per_atom": 44, "magnetic_order": "ferromagnetic"}, "notes_on_the_results": {"notes": ["The free electrons' plasma energy is 6.13 eV (6.0 across c and 6.3 along c). With the transitions between bands, the lowest plasmon lies at 12.66 eV, where the mean ε₁ rises through zero and ε₂, with the free electrons' part, is 0.58.", "Up to 8 eV, the mean ε₂ of the transitions between bands has a local peak of 20 at 2.8 eV. It is already over 1 at 0.3 eV, the lowest energy that is looked at, so no onset is given. A clear window, in which it stays under 1 just above the plasmon, is looked for only where the plasmon lies under 5 eV.", "At 633 nm, depending on the polarisation, it reflects 54% across c and 59% along c, a contrast of 4 points by the unrounded values.", "Between 0.5 and 5 eV, a small sphere of it in water absorbs with its most prominent peak at 2.48 eV, where its cross-section for each volume is 17 μm² per μm³ and ε is −1.4 + 13i for the polarisation that absorbs most. By 5 eV that cross-section has risen further, to 161. The sphere's plasmon needs ε₁ near −3.5 and a small ε₂.", "From 2.54 eV to 2.76 eV, ε₁ is negative for one polarisation and positive for another. But to count as hyperbolic it has to be larger in size than ε₂ in both, and no such range is 0.05 eV wide. Within that stretch it comes nearest at 2.64 eV, where ε is 2.5 + 16i across c and −12 + 17i along c.", "The remaining notes are on the crystal's structure and ground state.", "The crystal lies 44 meV per atom above another structure of this formula, a measured one (COD 1008171) in space group P6_222.", "DFT often gives a metal weak moments that the real one lacks, so this one's may not be real."]}, "run_times": {"this_property": ["r²SCAN single point with independent-particle optics (3 atoms, 4,608 k-points, 41 bands, k·p interpolation between the k-points, spin-polarised): 1.7 min on 4 vCPUs (Intel Xeon)."]}}